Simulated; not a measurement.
{"formula": "Sc4SbTe4", "space_group": "C2/m", "property": "surface energy and work function", "of": {"face": "(3 1 -2)", "termination": "Sc4SbTe4, with Sc4SbTe4 at 2.92 Å beneath it as cut"}, "method": {"name": "r²SCAN+rVV10 on a slab", "program": "dft", "known_error": "In our r²SCAN tests, work functions were 0.2 eV too low on average and up to 0.7 (37 faces of 16 crystals), and five elements' mean surface energies within 21% of measurement; compounds' are untested."}, "notes": ["The surface stress is rough: in our test on one face of a metal, it went from 0.8 to 1.9 N/m with the mesh and the thickness.", "The cut breaks 7.1 Sc–Te (2.90 to 2.96 Å) and 2.4 Sc–Sb (2.89 Å) bonds per nm², for the two new faces together.", "The slab is bare and stoichiometric. A learned potential (PET-OMat) chose its cut and starting positions, from which r²SCAN+rVV10 relaxed it. A reconstruction may have been missed, and no other thickness was tried.", "The values leave out spin–orbit coupling."], "structure": {"cell": {"a": 13.722, "b": 4.116, "c": 10.125, "beta": 120}, "sites": [["Sc", "4i", 0.1982, 0, 0.3042], ["Sc", "4i", 0.4022, 0, 0.0987], ["Sb", "2a", 0, 0, 0], ["Te", "4i", 0.1978, 0, 0.7967], ["Te", "4i", 0.4015, 0, 0.5982]], "relaxed_in": "r²SCAN+rVV10", "starting_structure": "a calculated one from the Alexandria database", "slab": {"atoms": 36, "thickness_A": 11.7, "surface_cell": {"a": 9.18, "b": 9.23, "gamma": 90.3}}}, "values": {"surface_energy_J_per_m2": 0.55, "work_function_eV": 4.01, "tensile_surface_stress_averaged_over_directions_N_per_m": 1.0, "outer_atoms_move_out_from_slab_middle_A": {"Sc": -0.2, "Te": {"least": 0.08, "greatest": 0.45}, "Sb": 0.16}}, "ground_state": {"method": "r²SCAN+rVV10", "program": "dft", "energy_above_hull_meV_per_atom": 6, "magnetic_order": "none"}, "run_times": {"this_property": ["The learned potential PET-OMat, first guess at the structure, which DFT may not use (9 atoms): 10 s on 4 vCPUs (AMD EPYC).", "The learned potential PET-OMat, screening and relaxations of candidate slabs, 3 runs (at most 112 atoms): from 36 s (1 face) to 3.0 min (18 faces) on 16 vCPUs (AMD EPYC), summing to 4.2 min.", "r²SCAN+rVV10 relaxation in a fixed cell, 3 runs (cell with vacuum): from 20 s (18 atoms, 81 k-points, 4 steps) to 65 s (36 atoms, 16 k-points, 5 steps) on 16 vCPUs (AMD EPYC), summing to 2.2 min.", "r²SCAN+rVV10 single point, 4 runs: from 24 s (9 atoms, 828 k-points) to 54 s (36 atoms, 36 k-points, cell with vacuum) on 16 vCPUs (AMD EPYC), summing to 2.5 min.", "r²SCAN+rVV10 single point, 2 runs: 2.8 min (36 atoms, 42 k-points, cell with vacuum) and 3.6 min (9 atoms, 966 k-points) on 4 vCPUs (Intel Xeon 6975P-C).", "Together these used 2.8 vCPU-hours.", "These runs were for 3 cuts of its faces together."]}}